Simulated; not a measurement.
{"formula": "LaYPdAg", "space_group": "F-43m", "property": "optical response and colour of a metal", "method": {"name": "r²SCAN", "program": "dft", "known_error": "In our tests on 21 metals, its reflectance near 633 nm missed the measured one by 4 percentage points in the median, but by 19 to 28 in copper, TiN and AuAl₂, and in an earlier test by 38 in VN."}, "notes": ["The spectrum is that of independent particles, without local fields or spin–orbit coupling. The free electrons' damping isn't calculated, but taken as 0.1 eV. The transitions between bands are smeared by 0.1 eV, and their lifetimes, which would smooth peaks and dips, are left out.", "A reflectance is a flat surface's at normal incidence, and the colour is that of its mirror reflection in daylight. They and ε are means over polarisations. The film is free-standing and has that mean ε, and the sunlight is AM1.5G. The sphere is far smaller than the wavelength, and a value for a range is a mean over photon energy. The dip is the lowest clear local minimum from 390 to 750 nm, and its place is only rough.", "r²SCAN puts the filled d bands of Ag too high, so any transitions from them begin too low, in a true metal by some tenths of an eV. r²SCAN misplaces the f levels of La, so the transitions from or to them are unreliable.", "The lowest plasmon is taken as the first energy at which ε₁ rises through zero with an ε₂ under 2, or under 5 if that zero is sharp. The strongest peak of energy loss can lie far higher."], "structure": {"cell": {"a": 7.315}, "sites": [["La", "4a", 0, 0, 0], ["Y", "4b", 0.5, 0.5, 0.5], ["Pd", "4c", 0.25, 0.25, 0.25], ["Ag", "4d", 0.75, 0.75, 0.75]], "relaxed_in": "r²SCAN", "starting_structure": "a calculated one from the Alexandria database"}, "values": {"unscreened_plasma_energy_of_free_electrons_eV": 4.7, "lowest_plasmon_eV": 5.24, "interband_onset_eV": null, "reflectance_percent": {"450 nm": 37, "550 nm": 45, "633 nm": 42, "650 nm": 40}, "permittivity_at_633_nm": {"ε1": 1.4, "ε2": 11}, "dip_in_reflectance": {"wavelength_nm": 460, "reflectance_percent": 36}, "interband_ε2": {"0.5 eV": 80, "0.75 eV": 26, "1 eV": 17, "1.25 eV": 12, "1.5 eV": 7.3, "2 eV": 12, "3 eV": 8.7, "5 eV": 7.1}, "colour_CIELAB": {"L*": 72, "a*": -1, "b*": 7, "C*": 7}, "sunlight_absorbed_by_an_opaque_piece_percent": 42, "daylight_through_a_10_nm_film_percent": 40, "absorption_of_a_small_sphere_in_water_um2_per_um3": {"400 to 700 nm": 24, "700 to 1350 nm": 11}, "mean_interband_ε2_from_800_to_2500_nm": 22}, "ground_state": {"method": "r²SCAN", "program": "dft", "energy_above_hull_meV_per_atom": 77, "magnetic_order": "none"}, "notes_on_the_results": {"notes": ["The mean ε₁ first rises through zero at 1.81 eV, but with an ε₂ of 8.0 that is too damped to count as a plasmon. The lowest zero that is sharp, or has little loss, is the plasmon at 5.24 eV.", "Up to 8 eV, the mean ε₂ of the transitions between bands has local peaks of 12 at 2.1 eV, 8.9 at 4.6 eV and 9.2 at 5.8 eV. It is already over 1 at 0.3 eV, the lowest energy that is looked at, so no onset is given. A clear window, in which it stays under 1 just above the plasmon, is looked for only where the plasmon lies under 5 eV.", "Between 0.5 and 5 eV, a small sphere of it in water absorbs with its most prominent peak at 3.13 eV, where its cross-section for each volume is 40 μm² per μm³ and ε is −0.44 + 6.9i. By 5 eV that cross-section has risen further, to 66. The sphere's plasmon needs ε₁ near −3.5 and a small ε₂."]}, "run_times": {"this_property": ["r²SCAN single point with independent-particle optics (4 atoms, 9×9×9 k-mesh, 80 bands, k·p interpolation between the k-points): 68 s on 4 vCPUs (Intel Xeon)."]}}